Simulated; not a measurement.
{"formula": "LaIr2B2C", "space_group": "I4/mmm", "property": "surface energy and work function", "of": {"face": "(0 0 1)", "terminations": ["B, with 2 Ir at 1.11 Å beneath it as cut", "LaC, with B at 1.52 Å beneath it as cut"]}, "method": {"name": "r²SCAN on a slab", "program": "dft", "known_error": "In our r²SCAN tests, work functions were 0.2 eV too low on average and up to 0.7 (37 faces of 16 crystals), and five elements' mean surface energies within 21% of measurement; compounds' are untested."}, "notes": ["The surface stress is rough: in our test on one face of a metal, it went from 0.8 to 1.9 N/m with the mesh and the thickness.", "The cut breaks 26.6 La–Ir (3.26 Å) and 6.7 B–C (1.52 Å) bonds per nm², besides 33.3 La–B (3.13 to 3.73 Å) contacts, for the two new faces together.", "The slab's two sides differ, so its energy and stress are their means, and any pair of numbers is in the order of the terminations.", "The slab is bare and stoichiometric. A learned potential (PET-OMat) chose its cut and starting positions, from which r²SCAN relaxed it, with its middle held. A reconstruction may have been missed, and no other thickness was tried.", "The values leave out spin–orbit coupling."], "values": {"mean_surface_energy_J_per_m2": 1.74, "work_function_eV": [5.43, 2.74], "mean_tensile_surface_stress_averaged_over_directions_N_per_m": 1.4, "outer_atoms_move_out_from_slab_middle_A": [{"B": -0.42}, {"La": -0.01, "C": 0.03}]}, "structure": {"cell": {"a": 3.875, "c": 10.494}, "sites": [["La", "2a", 0, 0, 0], ["Ir", "4d", 0, 0.5, 0.25], ["B", "4e", 0, 0, 0.3555], ["C", "2b", 0, 0, 0.5]], "relaxed_in": "r²SCAN", "starting_structure": "a calculated one from the Materials Project", "slab": {"atoms": 18, "thickness_A": 15.7, "surface_cell": {"a": 3.87, "b": 3.87, "gamma": 90.0}}}, "ground_state": {"method": "r²SCAN", "program": "dft", "energy_above_hull_meV_per_atom": 68, "magnetic_order": "none"}, "run_times": {"this_property": ["The learned potential PET-OMat, first guess at the structure, which DFT may not use (6 atoms): 9 s on 4 vCPUs (AMD EPYC).", "The learned potential PET-OMat, screening and relaxations of candidate slabs, 3 runs (at most 112 atoms): from 36 s (1 face) to 3.3 min (12 faces) on 16 vCPUs, summing to 5.0 min.", "r²SCAN relaxation in a fixed cell, 4 runs (cell with vacuum, 5 steps): from 16 s (18 atoms, 100 k-points) to 83 s (60 atoms, 28 k-points) on 16 vCPUs (AMD EPYC), summing to 2.7 min.", "r²SCAN single point, 5 runs: from 16 s (18 atoms, 196 k-points, cell with vacuum) to 83 s (60 atoms, 60 k-points, cell with vacuum) on 16 vCPUs (AMD EPYC), summing to 3.2 min.", "r²SCAN single point, 3 runs (6 atoms): from 34 s (2,400 k-points) to 61 s (2,700 k-points) on 4 vCPUs (AMD EPYC), summing to 2.2 min.", "Together these used 3.1 vCPU-hours.", "These runs were for 4 cuts of its faces together."]}}